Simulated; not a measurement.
{"formula": "Hf3Rh2Pd", "space_group": "P4/mmm", "property": "electric field gradients and quadrupole couplings", "method": {"name": "r²SCAN", "program": "our DFT code", "known_error": "In our tests on 74 crystals, 83 quadrupole couplings of various elements lay typically 10% from the measured ones, and within 25% four times in five, though small ones can be far off."}, "notes": ["The gradients are for atoms at rest. Vzz is the tensor's principal value of largest size. A coupling is the size of eQVzz/h, for the isotope's tabulated quadrupole moment Q (Stone, IAEA, INDC(NDS)-0833, 2021). A site's number counts its element's sites in the structure's order.", "Spin–orbit coupling is left out, which can move the gradients at and beside Hf. In our tests it moved some heavy elements' by next to nothing, and Bi's in Bi₂Se₃ by over half.", "The gradient at Pd is what is left of large parts that cancel. In our repeats of gradients over 0.3 × 10²¹ V/m² that passed our other checks, our DFT code's and VASP's sizes differed by over a quarter at 3 of 36 sites of Pd and 12 of 55 of Pt."], "caution": "Some of these results are doubtful; see the notes after them.", "values": {"sites": {"Hf1": {"Vzz_1e21_V_per_m2": 0.78, "asymmetry": 0.0, "Vzz_axis": "along c", "isotope": "177Hf", "quadrupole_coupling_size_MHz": 63.9, "highest_NQR_line_MHz": 13.7}, "Hf2": {"Vzz_1e21_V_per_m2": -2.91, "asymmetry": 0.0, "Vzz_axis": "along c", "isotope": "177Hf", "quadrupole_coupling_size_MHz": 237, "highest_NQR_line_MHz": 50.9}, "Rh": {"Vzz_1e21_V_per_m2": -1.14, "asymmetry": 0.0}, "Pd": {"Vzz_1e21_V_per_m2": 1.03, "asymmetry": 0.0, "isotope": "105Pd", "quadrupole_coupling_size_MHz": 16.5, "highest_NQR_line_MHz": 4.95}}}, "structure": {"cell": {"a": 3.235, "c": 10.052}, "sites": [["Hf", "1a", 0, 0, 0], ["Hf", "2g", 0, 0, 0.3268], ["Rh", "2h", 0.5, 0.5, 0.1616], ["Pd", "1d", 0.5, 0.5, 0.5]], "relaxed_in": "r²SCAN", "starting_structure": "a calculated one from the Alexandria database"}, "ground_state": {"method": "r²SCAN", "program": "our DFT code", "energy_above_hull_meV_per_atom": 73, "magnetic_order": "none"}, "notes_on_the_results": {"notes": ["At Hf1, a coarser mesh of k-points changes the gradient by 11%.", "At Rh and Pd, a coarser mesh of k-points may change the gradient by up to a quarter, or by 0.04 × 10²¹ V/m² where it is small."]}, "run_times": {"this_property": ["Our DFT code, r²SCAN single point with electric field gradients (6 atoms, 3,888 k-points): 21 s on 16 vCPUs (AMD EPYC).", "Our DFT code, r²SCAN single point with electric field gradients (6 atoms, 1,800 k-points): 32 s on 4 vCPUs (AMD EPYC).", "Together these used 7.7 vCPU-minutes."]}}